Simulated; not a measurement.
{"formula": "RbCoCrF6", "space_group": "C2/m", "property": "magnetic ground state among collinear orders", "method": {"name": "r²SCAN+U (U = 2.3 eV on Co and 1 eV on Cr)", "program": "dft", "known_error": "On oxides and halides with a U in our tests, it told rightly whether a magnet has a net moment or is an antiferromagnet in 158 of 184, missed measured ordered moments by 0.3 μB on average, and gave an order to 10 of 11 that really have none. Its competing phases and elements may have used any of our builds. Put on one zero, their energies agreed within 0.13 meV per atom in nine of ten, but about one magnetic run in fifty ended in another state."}, "notes": ["The moments are spins alone, and a site's is that within a sphere whose radius is about 0.4 of its atom's shortest bond.", "A label such as Cr2 counts that element's sites, in the structure's order.", "In our tests on five chlorides and bromides, the gap in r²SCAN with a U was up to 1.5 eV too narrow. We have tested no fluoride, whose gap may be several eV too narrow.", "With a U, an order of the d orbitals can distort a crystal far more than it really does."], "caution": "Some of these results are doubtful; see the notes after them.", "structure": {"cell": {"a": 12.654, "b": 7.224, "c": 7.287, "beta": 124.94}, "sites": [["Rb", "4i", 0.3882, 0, 0.6457], ["Co", "4e", 0.25, 0.25, 0], ["Cr", "2a", 0, 0, 0], ["Cr", "2c", 0, 0, 0.5], ["F", "4i", 0.0596, 0, 0.3093], ["F", "4i", 0.3307, 0, 0.0737], ["F", "8j", 0.1227, 0.1894, 0.079], ["F", "8j", 0.1228, 0.1893, 0.6665]], "relaxed_in": "r²SCAN+U (U = 2.3 eV on Co and 1 eV on Cr)", "starting_structure": "a calculated one from the Materials Project"}, "values": {"magnetic_order": "ferrimagnetic", "kind_of_order_is_decided_in_this_method": true, "net_moment_μB_per_formula_unit": 0.0, "site_moments_μB": {"Co": 2.63, "Cr2": -2.39, "Cr1": -2.39, "F2": 0.06}, "list_of_orders": [{"order": "the ground state's order (spins opposed in none of the Co–Co pairs at 3.61 Å, none of the Cr1–Cr2 pairs at 3.64 Å, all of the Co–Cr1 pairs at 3.65 Å, all of the Co–Cr2 pairs at 3.66 Å and none of the Cr1–Cr2 pairs at 6.34 Å)", "energy_meV_per_magnetic_atom": -6.8}, {"order": "spins opposed in none of the Co–Co pairs at 3.61 Å, half of the Cr1–Cr2 pairs at 3.64 Å, all of the Co–Cr1 pairs at 3.65 Å, half of the Co–Cr2 pairs at 3.66 Å and half of the Cr1–Cr2 pairs at 6.34 Å", "energy_meV_per_magnetic_atom": -6.0}, {"order": "spins opposed in none of the Co–Co pairs at 3.61 Å, all of the Cr1–Cr2 pairs at 3.64 Å, all of the Co–Cr1 pairs at 3.65 Å, none of the Co–Cr2 pairs at 3.66 Å and all of the Cr1–Cr2 pairs at 6.34 Å", "energy_meV_per_magnetic_atom": -5.2}, {"order": "parallel spins", "energy_meV_per_magnetic_atom": 0}]}, "ground_state": {"method": "r²SCAN+U", "program": "dft", "energy_above_hull_meV_per_atom": 0}, "notes_on_the_results": {"notes": ["By their coarse meshes of k-points, the list's energies can be several meV off.", "The crystal's relaxation began in space group Imma with 18 atoms in the primitive cell, and didn't keep that symmetry.", "Spins are parallel out to 3.61 Å, and opposed in all of the Co–Cr1 pairs at 3.64 Å and in none of the Cr1–Cr2 pairs at 3.64 Å. The pairs that F bridges at over 140° are Cr–F–Cr at 3.64 Å (142°), all parallel.", "This is the lowest state found from 15 collinear starts. The list's distances and energies, per Co or Cr atom, are from rougher runs with fewer k-points, on the structure relaxed from parallel spins. With the two compared states relaxed and with the full k-points, this state lies 7.1 meV per Co or Cr atom below parallel spins. In rougher runs, whose k-points may differ, another magnetic order lies only 2.9 meV per Co or Cr atom above the one that is given, and has a gap in r²SCAN+U that is about 0.4 eV wider. The list leaves out further states, from −4.7 up.", "The electrons with a U may settle in several states, and this is the lowest that a search found in this cell. The orbitals with a U have less symmetry than the starting structure, and the atoms were free to follow."]}}